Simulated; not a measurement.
{"formula": "LaMnF5", "space_group": "C2/c", "property": "relaxed structure and formation energy", "method": {"name": "r²SCAN+U (U = 1.7 eV on Mn)", "program": "dft", "known_error": "On oxides and halides with a U in our tests, it missed measured formation enthalpies by 0.03 eV per atom and volumes by 1% on average. Its competing phases and elements may have used any of our builds. Put on one zero, their energies agreed within 0.13 meV per atom in nine of ten, but about one magnetic run in fifty ended in another state."}, "notes": ["A learned potential took the relaxation's first steps, and DFT finished it. No distortion of lower symmetry was looked for, except any that an order of spins or orbitals brings, so the crystal may be unstable against one.", "The hull is built from a list of measured and predicted phases of these elements, in the same method. Most of those were relaxed by a learned potential and then loosely by DFT, which in a few left the potential's cell as it was.", "The energies of the metals with a U, and of O₂, F₂ and Cl₂, each have a shift that is fitted to measured formation enthalpies.", "In our tests on fluorides of Cr and Co, the method favoured the metal's higher valence by about 0.2 eV per metal atom, which bears on the energy above the hull.", "A label such as F1 counts that element's sites, in the structure's order.", "The formation energy is relative to double hcp La, Mn's fitted energy and F₂'s fitted energy.", "Our list of phases has no other structure of this formula, so none was compared.", "In our tests on five chlorides and bromides, the gap in r²SCAN with a U was up to 1.5 eV too narrow. We have tested no fluoride, whose gap may be several eV too narrow.", "r²SCAN+U can choose the wrong magnetic order, or give one to a crystal that really has none."], "structure": {"cell": {"a": 9.526, "b": 6.965, "c": 8.054, "beta": 114.9}, "sites": [["La", "4e", 0, 0.4469, 0.25], ["Mn", "4a", 0, 0, 0], ["F", "4e", 0, 0.1003, 0.25], ["F", "8f", 0.0074, 0.3095, 0.9677], ["F", "8f", 0.2375, 0.0198, 0.6216]], "relaxed_in": "r²SCAN+U (U = 1.7 eV on Mn)", "before_relaxation": {"source": "a guess, made by putting other elements into a known structure and scaling its cell", "space_group": "C2/c", "cell": {"a": 9.621, "b": 7.046, "c": 8.084, "beta": 114.61}, "sites": [["La", "4e", 0, 0.4454, 0.25], ["Mn", "4a", 0, 0, 0], ["F", "4e", 0, 0.1026, 0.25], ["F", "8f", 0.0097, 0.3101, 0.9653], ["F", "8f", 0.2399, 0.0248, 0.6239]]}}, "values": {"formation_energy_eV_per_atom": -3.748, "energy_above_hull_meV_per_atom": 102, "band_gap_eV": 4.29, "gap_is_direct": false, "least_direct_gap_eV": 4.35, "density_g_per_cm3": 3.96, "volume_Å3_per_atom": 17.31, "magnetic_order": "antiferromagnetic", "kind_of_order_is_decided_in_this_method": true, "net_moment_μB_per_formula_unit": 0.0, "dimensions_of_bonding": 3, "is_polar": false, "nearest_neighbours_Å": {"Mn–F": 2.06, "La–F": 2.28}, "neighbours": {"La": "7 F at 2.28 to 2.49 Å [distorted LaF₇ pentagonal bipyramid]", "Mn": "6 F (2 at 2.06, 2 at 2.13 and 2 at 2.18 Å) [MnF₆ octahedron, angles 79 to 101°]", "F1": "2 Mn at 2.13 Å (142° apart) and 1 La at 2.41 Å", "F2": "1 Mn at 2.18 Å and 2 La at 2.42 and 2.49 Å", "F3": "1 Mn at 2.06 Å and 1 La at 2.28 Å"}, "shortest_distances_of_other_pairs_Å": {"La–Mn": 3.71}, "lowest_mixture_of_other_formulas": [{"formula": "LaF3", "space_group": "P-3c1", "share_of_atoms": 0.571, "formation_energy_eV_per_atom": -4.524, "structure_is_from": "the Materials Project"}, {"formula": "MnF2", "space_group": "P4_2/mnm", "share_of_atoms": 0.429, "formation_energy_eV_per_atom": -2.953, "structure_is_from": "the Materials Project"}], "energy_above_that_mixture_meV_per_atom": 102}, "notes_on_the_results": {"notes": ["Through its 7 F, La shares edges with 2 La and 2 Mn, and corners with 4 Mn. Through its 6 F, Mn shares edges with 2 La, and corners with 4 La and 2 Mn (Mn–F–Mn 142°).", "Occupations of the d shells' natural orbitals, out of 1 for each spin, with U = 1.7 eV on Mn: Mn, majority 1.00 × 3, 0.99 × 2 and minority 0.08, 0.06, 0.03, 0.02 × 2.", "The band gap is indirect, from the zone-boundary point k = (0.5, 0.5, −0.5) to Γ. The least direct gap lies at a point near k = (0.24, 0.52, 0). Here k is in the reciprocal axes of the conventional cell."]}, "run_times": {"relaxation_and_ground_state": ["The learned potential PET-OMat, first guess at the structure, which DFT may not use (14 atoms): 10 s on 4 vCPUs (Intel Xeon).", "r²SCAN+U single point, 5 runs (14 atoms, spin-polarised): from 12 s (45 k-points, light settings) to 17 s (4×4×4 k-mesh, light settings) on 4 vCPUs (AMD EPYC), summing to 72 s.", "r²SCAN+U single point, 9 runs (spin-polarised): from 9 s (14 atoms, 45 k-points, light settings) to 20 s (14 atoms, 180 k-points) on 16 vCPUs (AMD EPYC), summing to 1.8 min.", "r²SCAN+U relaxation (14 atoms, 45 k-points, spin-polarised, 5 steps): 11 s on 16 vCPUs (AMD EPYC).", "r²SCAN+U single point with band energies, 2 runs (14 atoms, 180 k-points, spin-polarised): 20 s (bands at 66 k-points) and 33 s (bands at 179 k-points) on 16 vCPUs (AMD EPYC).", "Together these used 51 vCPU-minutes."]}}